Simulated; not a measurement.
{"formula": "HfTiAu2", "space_group": "P4mm", "property": "relaxed structure and formation energy", "method": {"name": "r²SCAN", "program": "our DFT code", "known_error": "On alloys and other crystals with few anions or none in our tests, it missed measured formation enthalpies by 0.05 eV per atom and volumes by 1.5% on average. Its competing phases and elements may have used any of our builds. Put on one zero, their energies agreed within 0.13 meV per atom in nine of ten, but about one magnetic run in fifty ended in another state."}, "notes": ["A learned potential took the relaxation's first steps, and DFT finished it. No distortion of lower symmetry was looked for, except any that an order of spins or orbitals brings, so the crystal may be unstable against one.", "The values with spin–orbit coupling rest on a further run, with no atom moved and the spins started along c. All the others leave it out. In our tests on six compounds, our DFT code and VASP differed by 0.01 eV per atom on average in the coupling's effect on the formation energy.", "The hull is built from a list of measured and predicted phases of these elements, in the same method. Most of those were relaxed by a learned potential and then loosely by DFT, which in a few left the potential's cell as it was.", "In our tests the cohesive energies of 22 transition metals missed by 0.4 eV per atom on average, and a compound carries its elements' errors in proportion.", "The states at the Fermi level are averaged over about 0.1 eV.", "A label such as Au1 counts that element's sites, in the structure's order.", "The formation energy is relative to hcp Hf, ω-Ti (lower in r²SCAN than its usual form) and fcc Au.", "Our list of phases has no other structure of this formula, so none was compared."], "caution": "Some of these results are doubtful; see the notes after them.", "values": {"formation_energy_eV_per_atom": -0.521, "energy_above_hull_meV_per_atom": 14, "cohesive_energy_eV_per_atom": 4.99, "band_gap_eV": 0.0, "states_at_fermi_level_per_eV_per_atom": 0.51, "unenhanced_sommerfeld_coefficient_mJ_per_K2_per_mol_of_atoms": 1.2, "density_g_per_cm3": 14.23, "volume_Å3_per_atom": 18.1, "magnetic_order": "antiferromagnetic", "kind_of_order_is_decided_in_this_method": false, "net_moment_μB_per_formula_unit": 0.0, "formation_energy_with_spin_orbit_eV_per_atom": -0.547, "band_gap_with_spin_orbit_eV": 0.0, "states_at_fermi_level_with_spin_orbit_per_eV_per_atom": 0.49, "dimensions_of_bonding": 3, "is_polar": true, "nearest_neighbours_Å": {"Ti–Au": 2.75, "Hf–Au": 2.83}, "neighbours": {"Hf": "6 Au (4 at 2.83, 1 at 3.07 and 1 at 3.11 Å), 4 Ti at 3.00 Å and 4 Hf at 3.42 Å", "Ti": "6 Au (4 at 2.75, 1 at 2.95 and 1 at 3.23 Å), 4 Hf at 3.00 Å and 4 Ti at 3.42 Å", "Au1": "4 Ti at 2.75 Å, 4 Au at 2.92 Å and 2 Hf at 3.07 and 3.11 Å", "Au2": "4 Hf at 2.83 Å, 4 Au at 2.92 Å and 2 Ti at 2.95 and 3.23 Å"}, "lowest_mixture_of_other_formulas": [{"formula": "Hf3Au4", "space_group": "I4/mmm", "share_of_atoms": 0.583, "formation_energy_eV_per_atom": -0.602, "structure_is_from": "OQMD"}, {"formula": "TiAu", "space_group": "Pmma", "share_of_atoms": 0.25, "formation_energy_eV_per_atom": -0.478, "structure_is_from": "the Materials Project"}, {"formula": "Ti3Au", "space_group": "Pm-3n", "share_of_atoms": 0.167, "formation_energy_eV_per_atom": -0.387, "structure_is_from": "the Materials Project"}], "energy_above_that_mixture_meV_per_atom": 14}, "structure": {"cell": {"a": 3.423, "c": 6.181}, "sites": [["Hf", "1a", 0, 0, 0], ["Ti", "1b", 0.5, 0.5, 0.2857], ["Au", "1a", 0, 0, 0.4973], ["Au", "1b", 0.5, 0.5, 0.7627]], "relaxed_in": "r²SCAN", "before_relaxation": {"source": "a calculated one from the Open Quantum Materials Database", "space_group": "P4mm", "cell": {"a": 3.425, "c": 6.205}, "sites": [["Hf", "1a", 0, 0, 0], ["Ti", "1b", 0.5, 0.5, 0.281], ["Au", "1a", 0, 0, 0.4925], ["Au", "1b", 0.5, 0.5, 0.7619]]}}, "notes_on_the_results": {"notes": ["The magnetic order is undecided, since the lowest states are too close to rank with confidence. Only some starts reach its moments, and DFT often gives such a metal moments that the real one lacks, so this one's may not be real."]}, "run_times": {"relaxation_and_ground_state": ["The learned potential PET-MAD, first guess at the structure, which DFT may not use (4 atoms): 12 s on 4 vCPUs (Intel Xeon).", "Our DFT code, r²SCAN single point, 13 runs: from 6 s (4 atoms, 500 k-points, light settings) to 32 s (8 atoms, 250 k-points, spin-polarised, light settings) on 4 vCPUs (AMD EPYC), summing to 3.0 min.", "Our DFT code, r²SCAN single point (8 atoms, 1,568 k-points, spin-polarised): 30 s on 16 vCPUs (AMD EPYC).", "Our DFT code, r²SCAN relaxation, 2 runs (4 atoms, 512 k-points, 5 steps): 13 to 15 s each on 4 vCPUs (AMD EPYC).", "Our DFT code, r²SCAN relaxation, 3 runs: from 15 s (4 atoms, 3,136 k-points, 5 steps) to 59 s (8 atoms, 1,568 k-points, spin-polarised, 4 steps) on 16 vCPUs (AMD EPYC), summing to 90 s.", "Our DFT code, r²SCAN single point with band energies (8 atoms, 1,568 k-points, bands at 153 k-points, spin-polarised): 48 s on 16 vCPUs (AMD EPYC).", "Our DFT code, r²SCAN single point with density of states (8 atoms, 147 k-points, 1,176-point k-mesh for the density of states, spin-polarised): 23 s on 16 vCPUs (AMD EPYC).", "Our DFT code, r²SCAN+SOC single point with density of states (8 atoms, 147 k-points, 1,176-point k-mesh for the density of states): 28 s on 16 vCPUs (AMD EPYC).", "Together these used 73 vCPU-minutes."]}}